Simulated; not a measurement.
{"formula": "La3YFe4O12", "space_group": "Pm", "property": "electronic permittivity and Born charges", "method": {"name": "HSE06 perturbation theory, with the ions held, on the structure from r²SCAN+U (U = 2.5 eV on Fe), in its magnetic order", "program": "dft", "known_error": "In our tests of HSE06 on 15 magnetic insulators, beside four in which it gave no value or didn't finish, the electronic permittivity was typically 6% from the measured one, and no crystal's mean error was much over 10%, except in two compounds of Eu, whose values were 20 and 51% too high."}, "notes": ["The indices and the reflectance, at normal incidence, hold well below the gap and above the vibrations, and the polarisability is by Clausius and Mossotti's relation. A single permittivity is a mean over directions, and the single index and the reflectance follow from the mean electronic permittivity. The principal indices are listed lowest first, and the birefringence is their spread.", "Tensors have x along a and y in the plane of a and b, and a Born tensor is that of the atom at its site's listed position, with a row for each direction of the field. An element's sites are numbered in the structure's order.", "The structure's stability wasn't tested in HSE06.", "The remaining notes are on the crystal's structure and ground state.", "In our tests on oxides, the gap in r²SCAN with a U missed measured ones by 0.5 eV on average, and was about as often too wide as too narrow.", "r²SCAN+U can choose the wrong magnetic order, or give one to a crystal that really has none."], "structure": {"cell": {"a": 5.491, "b": 7.82, "c": 5.6, "beta": 90.28}, "sites": [["La", "1a", 0, 0, 0], ["La", "1a", 0.482, 0, 0.4927], ["La", "1b", 0.5008, 0.5, 0.5758], ["Y", "1b", 0.9776, 0.5, 0.0934], ["Fe", "2c", 0.4905, 0.2543, 0.0345], ["Fe", "2c", 0.9941, 0.2531, 0.539], ["O", "1a", 0.5683, 0, 0.0482], ["O", "1a", 0.9138, 0, 0.5571], ["O", "1b", 0.0713, 0.5, 0.497], ["O", "1b", 0.3842, 0.5, 0.0163], ["O", "2c", 0.2043, 0.2092, 0.2464], ["O", "2c", 0.2879, 0.21, 0.741], ["O", "2c", 0.7092, 0.2965, 0.3187], ["O", "2c", 0.7917, 0.305, 0.8344]], "relaxed_in": "r²SCAN+U (U = 2.5 eV on Fe)", "starting_structure": "a guess, made by putting other elements into another crystal's structure, and relaxing or resizing it with learned potentials"}, "values": {"electronic_permittivity": 5.18, "refractive_index": 2.28, "principal_refractive_indices": [2.262, 2.278, 2.289], "birefringence": 0.027, "reflectance_below_the_gap": 0.152, "electronic_polarisability_Å3_per_formula_unit": 33.4, "electronic_permittivity_tensor": [[5.23, 0, 0.02], [0, 5.12, 0], [0.02, 0, 5.2]], "born_charges_e": [{"site": "La1", "mean": 4.21, "tensor": [[4.43, 0, 0.37], [0, 4.03, 0], [0.22, 0, 4.17]]}, {"site": "La2", "mean": 4.17, "tensor": [[4.31, 0, -0.31], [0, 4.04, 0], [-0.16, 0, 4.15]]}, {"site": "La3", "mean": 4.2, "tensor": [[4.38, 0, -0.23], [0, 4.1, 0], [-0.16, 0, 4.13]]}, {"site": "Y", "mean": 3.87, "tensor": [[3.98, 0, 0.24], [0, 3.71, 0], [0.17, 0, 3.91]]}, {"site": "Fe1", "mean": 4.04, "tensor": [[4.05, 0.17, 0.17], [-0.05, 4.02, -0.02], [0.04, -0.1, 4.06]]}, {"site": "Fe2", "mean": 4.05, "tensor": [[4.06, -0.18, -0.12], [-0.03, 4.06, -0.1], [0.01, -0.13, 4.04]]}, {"site": "O1", "mean": -2.76, "tensor": [[-2.69, 0, 0.18], [0, -3.35, 0], [0.21, 0, -2.23]]}, {"site": "O2", "mean": -2.76, "tensor": [[-2.67, 0, -0.21], [0, -3.37, 0], [-0.23, 0, -2.25]]}, {"site": "O3", "mean": -2.71, "tensor": [[-2.6, 0, -0.22], [0, -3.42, 0], [-0.27, 0, -2.11]]}, {"site": "O4", "mean": -2.67, "tensor": [[-2.45, 0, 0.24], [0, -3.37, 0], [0.3, 0, -2.19]]}, {"site": "O5", "mean": -2.73, "tensor": [[-2.88, -0.03, 0.48], [-0.03, -2.36, -0.18], [0.48, -0.14, -2.96]]}, {"site": "O6", "mean": -2.74, "tensor": [[-2.86, -0.03, -0.53], [0.01, -2.36, -0.18], [-0.55, -0.14, -3.0]]}, {"site": "O7", "mean": -2.72, "tensor": [[-2.89, -0.03, -0.53], [0, -2.31, -0.19], [-0.53, -0.14, -2.97]]}, {"site": "O8", "mean": -2.67, "tensor": [[-2.82, 0.11, 0.5], [0.09, -2.23, -0.08], [0.51, -0.09, -2.96]]}]}, "ground_state": {"method": "r²SCAN+U", "program": "dft", "energy_above_hull_meV_per_atom": 12, "magnetic_order": "antiferromagnetic"}, "run_times": {"this_property": ["HSE06 single point (20 atoms, 24 k-points, spin-polarised): 63 s on 16 vCPUs (AMD EPYC).", "HSE06 DFPT permittivity and Born charges with their ground state (20 atoms, 24 k-points, further k-points of its own for the field's response, spin-polarised): 13 min on 32 vCPUs (AMD EPYC).", "Together these used 7.4 vCPU-hours."]}}